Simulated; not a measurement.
{"formula": "In2BP3O12", "space_group": "P6_3/m", "property": "Bader charges", "method": {"name": "r²SCAN, with Bader's analysis of the density", "program": "our DFT code", "known_error": "In our tests on over 100 crystals, our DFT code's and VASP's mean charges of an element differed by 0.01 e in the median, and by about 0.3 e at most, in perchlorates, where our DFT code's match a calculation with all the electrons."}, "notes": ["Sites are numbered by element in the order of the structure's list, and are given only where an element's atoms differ by 0.05 e or more.", "A Bader charge is not an oxidation state: in a salt it's usually smaller, and in an alloy it also counts how the atoms share the space.", "Our own script averages the atoms' charges, and gives any maximum of the density on a bond between two like atoms of a non-metal or metalloid to those atoms.", "The remaining notes are on the crystal's structure and ground state.", "The gap in r²SCAN is typically 20 to 30% too narrow, by our tests."], "values": {"mean_charges_e": {"In": 2.14, "B": 2.45, "P": 3.9, "O": -1.54}, "charges_of_unlike_sites_e": {"O1": -1.61, "O2": -1.5, "O3": -1.52}, "mean_basin_volumes_Å3": {"In": 11.6, "B": 1.7, "P": 2.8, "O": 16.2}}, "structure": {"cell": {"a": 8.205, "c": 7.8}, "sites": [["In", "4f", "1/3", "2/3", 0.0447], ["B", "2a", 0, 0, 0.25], ["P", "6h", 0.3501, 0.0417, 0.25], ["O", "6h", 0.0612, 0.1878, 0.25], ["O", "6h", 0.1244, 0.5131, 0.25], ["O", "12i", 0.1542, 0.735, 0.5866]], "relaxed_in": "r²SCAN", "starting_structure": "a measured one from the Crystallography Open Database"}, "ground_state": {"method": "r²SCAN", "program": "our DFT code", "energy_above_hull_meV_per_atom": 11, "magnetic_order": "none"}, "run_times": {"this_property": ["Our DFT code, r²SCAN single point with Bader charges (36 atoms, 5×5×5 k-mesh): 21 s on 16 vCPUs (AMD EPYC)."]}}